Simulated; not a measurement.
{"subject": "Diffusion of one Nb adatom on bare Ge(100), with buckled dimers (p(2×2))", "series": ["Adatoms on bare Ge(100), with buckled dimers (p(2×2)), in which the adatom changes", "Nb adatoms on bare faces of compounds and semiconductors, in which the substrate changes"], "substrate": "The cell has Ge₅₆H₁₆ and one adatom, in 11.31 × 11.31 Å at 90°, and is 25.2 Å high. The slab was cut from the bulk crystal, with 7 atomic layers and an H-capped back. The lowest 2 layers and their H are held. Its lattice constants are r²SCAN+rVV10's. The p(2×2) buckling stands in for the real face's closely related c(4×2). The clean slab was relaxed in each semilocal method, also from one random shake, after which it distorted by up to 0.13 Å in PBEsol (which lowers the cell by 0.02 eV). Each method keeps its own lowest structure, and the others' began from r²SCAN+rVV10's.", "method": {"r²SCAN+rVV10": "Plane-wave PAW in the DFT code, with a cutoff of 510 eV (the middle of a smooth one), 2 × 2 k-points shifted off Γ, Gaussian smearing of 0.01 eV extrapolated to zero, and a dipole correction. Spin is collinear, with a free moment. Each site and saddle is converged to 0.03 eV/Å on DFT's own forces, and each saddle's DFT curvature along its path is negative or nearly zero, unless a doubt says otherwise. Forces had an SCF tolerance of 1e-6 eV an atom, which is looser than the default. Each energy had the default, and the program's search for lower electronic states.", "rev-vdW-DF2": "Converged in the same way in the same cell, with a cutoff of 510 eV. Its points began at r²SCAN+rVV10's, and it had no search of its own for other sites or paths.", "PBEsol": "Converged in the same way in the same cell, with a cutoff of 510 eV. Its points began at r²SCAN+rVV10's, and it had no search of its own for other sites or paths.", "HSE06+D3(BJ)": "Single points on r²SCAN+rVV10's structures, at 510 eV, with the search for lower electronic states. D3 has its published weights, under which its coefficients can jump along a path, so the barriers are HSE06's without it. Only each route's highest saddle was repeated.", "search": "The learned potential PET-MAD-S v1.6.0, corrected to this case's 440 r²SCAN+rVV10 points, proposed the structures. From 19 unlike places it found 37 sites and traced 209 paths between sites. Exchange with the surface's atoms isn't covered. Every energy here is DFT's, but which sites a saddle joins, and the stability of each point in other directions, rest on that corrected potential. Its last rounds also let routes stop at minima beneath the surface that lie above the lowest site, and those then count among its sites.", "left_out": "The energies have no zero-point or thermal part, and no spin–orbit coupling. The cell is neutral, and the surface has no defects but those named."}, "known_errors": ["Against 87 measured barriers on flat faces, mostly of metals, r²SCAN+rVV10's median error is 26% (0.08 eV), more often too high than too low, which misses our mark of 20%. Between cases that share an adatom or a substrate and differ by over 0.1 eV, it has the right order in 169 of 186 pairs, with a mean error of 47% of the mean difference. The measurements have errors too, and those of different laboratories sometimes differ severalfold. Only 9 of them aren't on metals (Ge(001), Si(001), TiO2(110), graphene), and there the median error is 31% (0.09 eV), or 26% in PBEsol.", "Against 26 measured adsorption energies of metal atoms, nearly all on metals, r²SCAN+rVV10's median error is 26% (0.53 eV; always guessing the measured median gives 15%), and it binds too strongly in 21. That misses our mark of 10%.", "A harder search from other starts, begun on another potential, was made for 19 random cases of this sort (4 slower ones, on the less symmetric faces above all, had not ended, and may do worse). It changed 1 of 18 barriers by over 0.03 eV (+0.12 eV), and 3 more had a value in only one of the searches. Rearranged structures are only met by chance, and it met one over 0.1 eV below the usual search's lowest in 4 of those cases. In one its lowest site was 0.1 eV (3%) lower.", "Thicker or wider slabs of this sort weren't tried with an adatom."], "meanings": "An adsorption energy is from the clean slab and the free atom, and is negative where the atom binds. A barrier for hopping is the highest saddle on the lowest route that was found from the adatom's lowest site to a copy of it, less that site's energy. A structure counts as rearranged, and not as a site, if an atom of the slab has left its place, or if the adatom lies over 2 Å below where it would touch the slab from above (by covalent radii).", "doubts": ["Some of these results are doubtful; see the notes after them."], "energies_eV": {"barrier for hopping, in any other direction": {"r²SCAN+rVV10": 1.713, "PBEsol": 1.47, "HSE06": 1.677}, "adsorption energy": {"r²SCAN+rVV10": -5.712, "rev-vdW-DF2": -6.025, "PBEsol": -6.514, "HSE06+D3(BJ)": -5.529}, "adsorption energy in the rearranged structure": {"r²SCAN+rVV10": -6.127}}, "not_found": ["r²SCAN+rVV10 has no barrier for hopping in the easiest direction, as its search was stopped before it had converged both the site and the saddle.", "rev-vdW-DF2 lacks a value where it didn't converge on such a point near the leading method's."], "agreement_between_methods": ["The adsorption energy spans 0.985 eV among these 4 methods, or 17% of their mean size.", "They agree on the sign of each energy that more than one of them gives."], "routes_in_r²SCAN+rVV10": {"barrier for hopping, in any other direction": "The route runs across the dimer rows. On the corrected potential the route has 12 moves, of 3.6, 0.0, 3.7, 2.7, 0.1, 3.9, 0.1, 2.7, 3.7, 0.0, 3.6 and 0.1 Å, and advances by (-5.7, 5.7) Å. It stops at a minimum beneath the surface. A move of under 0.3 Å is the surface's own rearrangement, such as a dimer's flip."}, "sites_and_saddles_in_r²SCAN+rVV10": {"lowest site": {"nearest_neighbours_A": "1 Ge at 2.49, 1 Ge at 2.50, 4 Ge at 2.55, 1 Ge at 2.94", "height_over_the_clean_slab's_outermost_atom_A": -0.3, "most_displaced_atom_of_the_slab": "Ge, by 1.03 Å, with its neighbours 2 Ge at 2.53, 1 Ge at 2.61 Å", "adatom's_Bader_charge_e": 1.01, "adatom's_Hirshfeld_moment_muB": 0.01, "cell's_moment_muB": 1.0, "highest_filled_and_lowest_empty_level_at_the_sampled_k_points_from_the_vacuum_eV": {"r²SCAN+rVV10": [-4.97, -4.35], "HSE06+D3(BJ)": [-5.04, -4.12]}, "atoms_around_the_adatom_A": "Nb 0.00 0.00 0.00; Ge -0.46 -2.45 -0.01; Ge -2.46 -0.45 -0.04; Ge 1.52 -1.33 -1.55; Ge 0.49 2.50 0.11; Ge 2.50 0.50 0.07; Ge -1.39 1.51 -1.53; Ge 0.00 0.04 -2.94"}, "saddle of the hop in another direction": {"energy_over_the_lowest_site_eV": 1.713, "place": "beneath the surface", "nearest_neighbours_A": "1 Ge at 2.42, 1 Ge at 2.51, 1 Ge at 2.57, 1 Ge at 2.78", "height_over_the_clean_slab's_outermost_atom_A": -1.63, "most_displaced_atom_of_the_slab": "Ge, by 0.76 Å", "adatom's_Bader_charge_e": 0.91, "adatom's_Hirshfeld_moment_muB": 1.05, "cell's_moment_muB": 1.0, "highest_filled_and_lowest_empty_level_at_the_sampled_k_points_from_the_vacuum_eV": {"r²SCAN+rVV10": [-4.86, -4.45], "HSE06+D3(BJ)": [-4.85, -4.25]}, "adatom's_rough_share_of_the_motion_along_the_path": 0.59, "atoms_around_the_adatom_A": "Nb 0.00 0.00 0.00; Ge -0.62 -2.29 0.50; Ge 1.78 -0.90 1.52; Ge -2.07 -0.40 -1.46; Ge 2.61 0.95 -0.03; Ge 1.00 2.39 -1.36; Ge -0.49 0.96 -2.84; Ge 0.88 -3.11 -1.40; Ge -3.33 1.18 -0.05; Ge -0.59 3.72 0.00; Ge -2.31 2.79 1.61; Ge 2.35 -1.82 -2.90; Ge 3.83 -0.41 -1.60"}, "other site 1": {"energy_over_the_lowest_site_eV": 0.139, "nearest_neighbours_A": "2 Ge at 2.52, 2 Ge at 2.53, 2 Ge at 2.55, 1 Ge at 2.93", "height_over_the_clean_slab's_outermost_atom_A": -0.3, "most_displaced_atom_of_the_slab": "Ge, by 0.69 Å", "adatom's_Bader_charge_e": 1.01, "adatom's_Hirshfeld_moment_muB": 0.0, "atoms_around_the_adatom_A": "Nb 0.00 0.00 0.00; Ge -2.47 -0.48 0.04; Ge 2.48 0.48 0.04; Ge -0.46 -2.48 0.02; Ge 0.47 2.48 0.02; Ge 1.44 -1.44 -1.54; Ge -1.43 1.44 -1.54; Ge 0.00 0.00 -2.93"}, "other site 2": {"energy_over_the_lowest_site_eV": 0.203, "nearest_neighbours_A": "2 Ge at 2.53, 2 Ge at 2.54, 2 Ge at 2.68", "height_over_the_clean_slab's_outermost_atom_A": 0.19, "most_displaced_atom_of_the_slab": "Ge, by 0.95 Å, with its neighbours 1 Ge at 2.51, 2 Ge at 2.53 Å", "adatom's_Bader_charge_e": 1.01, "adatom's_Hirshfeld_moment_muB": 0.93, "cell's_moment_muB": 1.0, "highest_filled_and_lowest_empty_level_at_the_sampled_k_points_from_the_vacuum_eV": {"r²SCAN+rVV10": [-5.03, -4.46]}, "atoms_around_the_adatom_A": "Nb 0.00 0.00 0.00; Ge -0.47 -2.46 -0.36; Ge 0.47 2.45 -0.36; Ge 2.47 0.46 -0.39; Ge -2.47 -0.46 -0.39; Ge 1.30 -1.28 -1.96; Ge -1.30 1.28 -1.96; Ge 0.00 0.00 -3.53"}, "rearranged structure": {"energy_over_the_lowest_site_eV": -0.415, "place": "beneath the surface", "nearest_neighbours_A": "1 Ge at 2.57, 2 Ge at 2.58, 1 Ge at 2.59, 1 Ge at 2.68, 2 Ge at 2.84, 1 Ge at 2.86, 1 Ge at 2.87", "height_over_the_clean_slab's_outermost_atom_A": -1.78, "most_displaced_atom_of_the_slab": "Ge, by 1.17 Å, with its neighbours 2 Ge at 2.53, 1 Nb at 2.57 Å", "adatom's_Bader_charge_e": 0.97, "adatom's_Hirshfeld_moment_muB": 0.0, "atoms_around_the_adatom_A": "Nb 0.00 0.00 0.00; Ge -1.31 1.30 1.79; Ge 1.61 1.58 -1.25; Ge -1.58 -1.61 -1.25; Ge 1.22 -1.22 1.93; Ge 0.01 -0.01 -2.68; Ge 0.12 -2.83 0.28; Ge 2.83 -0.12 0.28; Ge 0.00 2.85 0.27; Ge -2.85 0.00 0.27"}}, "clean_surface": {"band_edges_on_a_Γ_centred_2x2_mesh_from_the_vacuum_eV": {"r²SCAN+rVV10": [-4.95, -4.65], "HSE06+D3(BJ)": [-5.05, -4.41]}, "the_same_at_the_k_points_of_the_adatom's_runs,_which_can_miss_the_edges": {"r²SCAN+rVV10": [-5.0, -4.58], "HSE06+D3(BJ)": [-5.1, -4.34]}}, "free_atom": {"moment_muB": {"r²SCAN+rVV10": 5.0, "rev-vdW-DF2": 5.0, "PBEsol": 5.0, "HSE06+D3(BJ)": 5.0}, "has_fractional_occupations_in": ["rev-vdW-DF2", "PBEsol"]}, "notes_on_the_results": {"doubts": ["The search in r²SCAN+rVV10 ended with a site or path that DFT hadn't converged and that might change a barrier.", "The search in r²SCAN+rVV10 stopped at its limit of paths or time, with rival routes untraced, so a barrier may be too high.", "The search met a structure in which the atom has gone beneath the surface, or displaced or reacted with its atoms, and which is 0.41 eV lower in r²SCAN+rVV10. So any barriers are those of a metastable adatom, and the barrier to that structure, which wasn't calculated, may be lower.", "In r²SCAN+rVV10 a path between sites that is lower than the hop leads down into a rearranged structure, on the corrected potential. It wasn't counted as a hop, so the atom may well sink or react before it hops, and no rates are given.", "At the lowest site the atom lies within the top layers, with six or more of their atoms around it, so it is no ordinary adatom.", "The saddle of the hop in another direction lies beneath the surface.", "At the other site 2 an atom far from the adatom has moved by 1.0 Å, so its energy probably depends on the cell's size.", "In r²SCAN+rVV10 the other site 1 and rearranged structure have partly filled or nearly touching levels, so the energy and moment there may depend on the cell and the k-mesh, and no polaron was sought."]}, "run_times": ["r²SCAN+rVV10 relaxation of a clean slab (72 atoms): 146 s on 16 vCPUs (AMD EPYC).", "search for sites and paths on the learned potential PET-MAD-S v1.6.0 (73 atoms): 1,647 s on 8 vCPUs (Intel Xeon).", "r²SCAN+rVV10 single points that steer the search in the DFT code, 97 runs (73 atoms): 12 to 49 s each on one H100.", "search for sites and paths on the learned potential PET-MAD-S v1.6.0, corrected to the DFT points so far, 21 runs (73 atoms): 1,358 to 17,455 s each on 16 vCPUs (AMD EPYC, Intel Xeon).", "r²SCAN+rVV10 points that settle a minimum, and its search for lower states, in the DFT code, 12 runs (73 atoms): 39 to 92 s each on one H100.", "r²SCAN+rVV10 points that settle a saddle, and its search for lower states, in the DFT code, 23 runs (73 atoms): 40 to 230 s each on one H100.", "r²SCAN+rVV10 single point of a clean slab, with the search for lower states, in the DFT code (72 atoms): 133 s on 16 vCPUs (AMD EPYC).", "r²SCAN+rVV10 states of a free atom in the DFT code (1 atoms): 89 s on 8 vCPUs (AMD EPYC).", "r²SCAN+rVV10 single point of a clean slab, for its band edges, in the DFT code (72 atoms): 8 s on one H100.", "r²SCAN+rVV10 single points for the adatom's vibrations in the DFT code, 2 runs (73 atoms): 24 to 26 s each on one H100.", "rev-vdW-DF2 relaxation of a clean slab, 2 runs (72 atoms): 37 to 147 s each on 16 vCPUs (AMD EPYC).", "rev-vdW-DF2 single point of a clean slab, with the search for lower states, in the DFT code (72 atoms): 95 s on 16 vCPUs (AMD EPYC).", "rev-vdW-DF2 states of a free atom in the DFT code (1 atoms): 48 s on 8 vCPUs (AMD EPYC).", "rev-vdW-DF2 points that settle a minimum, and its search for lower states, in the DFT code (73 atoms): 53 s on one H100.", "rev-vdW-DF2 points that settle a saddle, and its search for lower states, in the DFT code (73 atoms): 53 s on one H100.", "PBEsol relaxation of a clean slab, 2 runs (72 atoms): 24 to 127 s each on 16 vCPUs (AMD EPYC).", "PBEsol single point of a clean slab, with the search for lower states, in the DFT code (72 atoms): 81 s on 16 vCPUs (AMD EPYC).", "PBEsol states of a free atom in the DFT code (1 atoms): 17 s on 8 vCPUs (AMD EPYC).", "PBEsol points that settle a minimum, and its search for lower states, in the DFT code (73 atoms): 38 s on one H100.", "PBEsol points that settle a saddle, and its search for lower states, in the DFT code (73 atoms): 42 s on one H100.", "HSE06+D3(BJ) single point of a clean slab, with the search for lower states, in the DFT code (72 atoms): 41 s on one H200.", "HSE06+D3(BJ) states of a free atom in the DFT code (1 atoms): 251 s on 8 vCPUs (AMD EPYC).", "HSE06+D3(BJ) single point of a clean slab, for its band edges, in the DFT code (72 atoms): 12 s on one H200.", "HSE06+D3(BJ) single points, with the search for lower states, in the DFT code (73 atoms): 83 s on one H100."]}